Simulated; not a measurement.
{"formula": "C26H22Bi2Br6S4", "space_group": "P-1", "property": "electric field gradients and quadrupole couplings", "method": {"name": "r²SCAN+rVV10", "program": "dft", "known_error": "In our tests on 74 crystals, 83 quadrupole couplings of various elements lay typically 10% from the measured ones, and within 25% four times in five, though small ones can be far off."}, "notes": ["The gradients are for atoms at rest. Vzz is the tensor's principal value of largest size. A coupling is the size of eQVzz/h, for the isotope's tabulated quadrupole moment Q (Stone, IAEA, INDC(NDS)-0833, 2021, and for Bi arXiv:2503.19488). A site's number counts its element's sites in the structure's order. The gradients are calculated with harder PAW data than usual, which can change the gradients at elements other than Bi by about a tenth.", "Spin–orbit coupling is left out, which can move the gradients at and beside Bi. In our tests it moved some heavy elements' by next to nothing, and Bi's in Bi₂Se₃ by over half.", "Our tests had no ²H. Where water or a CH₃, NH₃ or NH₄ group turns, a measured coupling is an average, and can be far smaller.", "The remaining notes are on the crystal's structure and ground state.", "Without spin–orbit coupling, the gap in r²SCAN+rVV10 of a compound of Pb, Bi or Po can be far wider than the real one, as it is in PbTe and Bi₂Te₃.", "With spin–orbit coupling a gap in r²SCAN+rVV10 is usually too narrow, so it needn't be nearer the real one than the gap without."], "caution": "Some of these results are doubtful; see the notes after them.", "values": {"sites": {"C1": {"Vzz_1e21_V_per_m2": 3.53, "asymmetry": 0.2}, "C2": {"Vzz_1e21_V_per_m2": 3.04, "asymmetry": 0.12}, "C3": {"Vzz_1e21_V_per_m2": 3.49, "asymmetry": 0.21}, "C4": {"Vzz_1e21_V_per_m2": -2.8, "asymmetry": 0.35}, "C5": {"Vzz_1e21_V_per_m2": 2.67, "asymmetry": 0.71}, "C6": {"Vzz_1e21_V_per_m2": -2.52, "asymmetry": 0.4}, "C7": {"Vzz_1e21_V_per_m2": 3.42, "asymmetry": 0.09}, "C8": {"Vzz_1e21_V_per_m2": 3.09, "asymmetry": 0.2}, "C9": {"Vzz_1e21_V_per_m2": -3.76, "asymmetry": 0.05}, "C10": {"Vzz_1e21_V_per_m2": 3.41, "asymmetry": 0.05}, "C11": {"Vzz_1e21_V_per_m2": 3.44, "asymmetry": 0.12}, "C12": {"Vzz_1e21_V_per_m2": 2.59, "asymmetry": 0.64}, "C13": {"Vzz_1e21_V_per_m2": -3.49, "asymmetry": 0.03}, "Bi": {"Vzz_1e21_V_per_m2": -13.4, "asymmetry": 0.14, "Vzz_axis": "at 13° to its shortest bond (to Br)", "isotope": "209Bi", "quadrupole_coupling_size_MHz": 137, "highest_NQR_line_MHz": 22.8}, "H1": {"Vzz_1e21_V_per_m2": 2.69, "asymmetry": 0.02, "isotope": "2H", "quadrupole_coupling_size_MHz": 0.186, "highest_NQR_line_MHz": 0.14}, "H2": {"Vzz_1e21_V_per_m2": 2.8, "asymmetry": 0.07, "isotope": "2H", "quadrupole_coupling_size_MHz": 0.193, "highest_NQR_line_MHz": 0.148}, "H3": {"Vzz_1e21_V_per_m2": 2.76, "asymmetry": 0.06, "isotope": "2H", "quadrupole_coupling_size_MHz": 0.19, "highest_NQR_line_MHz": 0.146}, "H4": {"Vzz_1e21_V_per_m2": 2.73, "asymmetry": 0.03, "isotope": "2H", "quadrupole_coupling_size_MHz": 0.189, "highest_NQR_line_MHz": 0.143}, "H5": {"Vzz_1e21_V_per_m2": 2.88, "asymmetry": 0.09, "isotope": "2H", "quadrupole_coupling_size_MHz": 0.199, "highest_NQR_line_MHz": 0.153}, "H6": {"Vzz_1e21_V_per_m2": 2.63, "asymmetry": 0.05, "isotope": "2H", "quadrupole_coupling_size_MHz": 0.182, "highest_NQR_line_MHz": 0.138}, "H7": {"Vzz_1e21_V_per_m2": 2.71, "asymmetry": 0.04, "isotope": "2H", "quadrupole_coupling_size_MHz": 0.187, "highest_NQR_line_MHz": 0.142}, "H8": {"Vzz_1e21_V_per_m2": 2.71, "asymmetry": 0.05, "isotope": "2H", "quadrupole_coupling_size_MHz": 0.187, "highest_NQR_line_MHz": 0.143}, "H9": {"Vzz_1e21_V_per_m2": 2.73, "asymmetry": 0.05, "isotope": "2H", "quadrupole_coupling_size_MHz": 0.188, "highest_NQR_line_MHz": 0.143}, "H10": {"Vzz_1e21_V_per_m2": 2.77, "asymmetry": 0.07, "isotope": "2H", "quadrupole_coupling_size_MHz": 0.192, "highest_NQR_line_MHz": 0.147}, "H11": {"Vzz_1e21_V_per_m2": 2.75, "asymmetry": 0.07, "isotope": "2H", "quadrupole_coupling_size_MHz": 0.19, "highest_NQR_line_MHz": 0.146}, "S1": {"Vzz_1e21_V_per_m2": -18.0, "asymmetry": 0.94, "isotope": "33S", "quadrupole_coupling_size_MHz": 30.1, "highest_NQR_line_MHz": 17.1}, "S2": {"Vzz_1e21_V_per_m2": -23.4, "asymmetry": 0.71, "isotope": "33S", "quadrupole_coupling_size_MHz": 39.2, "highest_NQR_line_MHz": 21.2}, "Br1": {"Vzz_1e21_V_per_m2": 23.6, "asymmetry": 0.96, "isotope": "79Br", "quadrupole_coupling_size_MHz": 176, "highest_NQR_line_MHz": 101}, "Br2": {"Vzz_1e21_V_per_m2": -22.2, "asymmetry": 0.72, "isotope": "79Br", "quadrupole_coupling_size_MHz": 166, "highest_NQR_line_MHz": 89.9}, "Br3": {"Vzz_1e21_V_per_m2": 33.7, "asymmetry": 0.04, "isotope": "79Br", "quadrupole_coupling_size_MHz": 251, "highest_NQR_line_MHz": 126}}}, "structure": {"cell": {"a": 6.835, "b": 9.502, "c": 13.503, "alpha": 78.51, "beta": 89.01, "gamma": 71.33}, "sites": [["C", "2i", 0.0641, 0.4582, 0.1022], ["C", "2i", 0.1005, 0.0164, 0.1581], ["C", "2i", 0.0886, 0.5894, 0.9316], ["C", "2i", 0.1082, 0.1956, 0.7976], ["C", "2i", 0.1545, 0.5495, 0.0344], ["C", "2i", 0.1714, 0.308, 0.7339], ["C", "2i", 0.2054, 0.5241, 0.3726], ["C", "2i", 0.1936, 0.1393, 0.896], ["C", "2i", 0.3051, 0.6032, 0.0692], ["C", "2i", 0.3255, 0.3556, 0.7672], ["C", "2i", 0.3441, 0.1895, 0.9302], ["C", "2i", 0.4151, 0.2965, 0.8659], ["C", "2i", 0.4324, 0.6514, 0.0994], ["Bi", "2i", 0.2332, 1.0066, 0.5958], ["H", "2i", 0.0489, 0.902, 0.8715], ["H", "2i", 0.1137, 0.4266, 0.1816], ["H", "2i", 0.1626, 0.6553, 0.8783], ["H", "2i", 0.1883, 0.9641, 0.0993], ["H", "2i", 0.144, 0.0547, 0.946], ["H", "2i", 0.1904, 0.0718, 0.1929], ["H", "2i", 0.23, 0.4028, 0.3857], ["H", "2i", 0.2449, 0.5648, 0.2963], ["H", "2i", 0.2991, 0.548, 0.4274], ["H", "2i", 0.3727, 0.4422, 0.7175], ["H", "2i", 0.4078, 0.1469, 1.0075], ["S", "2i", 0.0709, 0.8691, 0.2566], ["S", "2i", 0.0653, 0.3785, 0.6083], ["Br", "2i", 0.0054, 0.8073, 0.6082], ["Br", "2i", 0.4569, 0.8295, 0.4587], ["Br", "2i", 0.4633, 0.8251, 0.7614]], "relaxed_in": "r²SCAN+rVV10", "starting_structure": "a measured one from the Crystallography Open Database"}, "ground_state": {"method": "r²SCAN+rVV10", "program": "dft", "energy_above_hull_meV_per_atom": 176, "magnetic_order": "none"}, "notes_on_the_results": {"notes": ["By Löwdin's projections, Bi's p orbital along the axis of Vzz holds 0.69 electrons, and the two across it 0.67 each on average. These counts move charge from anions to cations, so they compare only between sites with like neighbours, and to about 0.03 electron. In our tests an imbalance of under 0.2 electron followed the gradient poorly.", "Where the asymmetry is near 1, Vzz's sign and axis say little."]}, "run_times": {"this_property": ["r²SCAN+rVV10 single point with electric field gradients (60 atoms, 64 k-points, 800 eV cutoff): 2.7 min on 16 vCPUs (AMD EPYC).", "r²SCAN+rVV10 single point (60 atoms, 64 k-points): 70 s on 16 vCPUs (AMD EPYC).", "Together these used 61 vCPU-minutes."]}}